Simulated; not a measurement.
{"formula": "ScMgB4", "space_group": "Immm", "property": "Bader charges", "method": {"name": "r²SCAN, with Bader's analysis of the density", "program": "our DFT code", "known_error": "In our tests on over 100 crystals, our DFT code's and VASP's mean charges of an element differed by 0.01 e in the median, and by about 0.3 e at most, in perchlorates, where our DFT code's match a calculation with all the electrons."}, "notes": ["A Bader charge is not an oxidation state: in a salt it's usually smaller, and in an alloy it also counts how the atoms share the space.", "Our own script averages the atoms' charges, and gives any maximum of the density on a bond between two like atoms of a non-metal or metalloid to those atoms.", "Electrons between the atoms, as in an electride, count as an atom's unless the density has a maximum there."], "structure": {"cell": {"a": 3.114, "b": 5.344, "c": 7.091}, "sites": [["Sc", "2a", 0, 0, 0], ["Mg", "2c", 0.5, 0.5, 0], ["B", "8l", 0, 0.3303, 0.2551]], "relaxed_in": "r²SCAN", "starting_structure": "a calculated one from the Open Quantum Materials Database"}, "values": {"mean_charges_e": {"Sc": 1.63, "Mg": 1.67, "B": -0.82}, "mean_basin_volumes_Å3": {"Sc": 9.3, "Mg": 5.0, "B": 11.2}}, "ground_state": {"method": "r²SCAN", "program": "our DFT code", "energy_above_hull_meV_per_atom": 5, "magnetic_order": "none"}, "run_times": {"this_property": ["Our DFT code, r²SCAN single point with Bader charges (6 atoms, 1,536 k-points): 14 s on 4 vCPUs (AMD EPYC)."]}}